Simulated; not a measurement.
{"formula": "Y2H2Br3Cl", "space_group": "P3m1", "property": "electric field gradients and quadrupole couplings", "method": {"name": "r²SCAN+rVV10", "program": "dft", "known_error": "In our tests on 74 crystals, 83 quadrupole couplings of various elements lay typically 10% from the measured ones, and within 25% four times in five, though small ones can be far off."}, "notes": ["The gradients are for atoms at rest. Vzz is the tensor's principal value of largest size. A coupling is the size of eQVzz/h, for the isotope's tabulated quadrupole moment Q (Stone, IAEA, INDC(NDS)-0833, 2021). A site's number counts its element's sites in the structure's order.", "Our tests had no ²H.", "The remaining notes are on the crystal's structure and ground state.", "The gap of a halide in r²SCAN+rVV10 is typically 25 to 35% too narrow, by our tests."], "values": {"sites": {"Y1": {"Vzz_1e21_V_per_m2": 4.57, "asymmetry": 0.0}, "Y2": {"Vzz_1e21_V_per_m2": 5.49, "asymmetry": 0.0}, "H1": {"Vzz_1e21_V_per_m2": -0.51, "asymmetry": 0.0, "isotope": "2H", "quadrupole_coupling_size_MHz": 0.035, "highest_NQR_line_MHz": 0.026}, "H2": {"Vzz_1e21_V_per_m2": -0.51, "asymmetry": 0.0, "isotope": "2H", "quadrupole_coupling_size_MHz": 0.035, "highest_NQR_line_MHz": 0.026}, "Br1": {"Vzz_1e21_V_per_m2": 4.91, "asymmetry": 0.0, "isotope": "79Br", "quadrupole_coupling_size_MHz": 36.6, "highest_NQR_line_MHz": 18.3}, "Br2": {"Vzz_1e21_V_per_m2": 4.96, "asymmetry": 0.0, "isotope": "79Br", "quadrupole_coupling_size_MHz": 37.0, "highest_NQR_line_MHz": 18.5}, "Br3": {"Vzz_1e21_V_per_m2": 4.33, "asymmetry": 0.0, "isotope": "79Br", "quadrupole_coupling_size_MHz": 32.3, "highest_NQR_line_MHz": 16.2}, "Cl": {"Vzz_1e21_V_per_m2": 0.18, "asymmetry": 0.0, "Vzz_axis": "along c", "isotope": "35Cl", "quadrupole_coupling_size_MHz": 0.355, "highest_NQR_line_MHz": 0.177}}}, "structure": {"cell": {"a": 3.795, "c": 13.732}, "sites": [["Y", "1a", 0, 0, 0], ["Y", "1a", 0, 0, 0.4883], ["H", "1b", "1/3", "2/3", 0.4896], ["H", "1c", "2/3", "1/3", 0.9999], ["Br", "1b", "1/3", "2/3", 0.1395], ["Br", "1b", "1/3", "2/3", 0.8604], ["Br", "1c", "2/3", "1/3", 0.6284], ["Cl", "1c", "2/3", "1/3", 0.363]], "relaxed_in": "r²SCAN+rVV10", "starting_structure": "a calculated one from the Open Quantum Materials Database"}, "ground_state": {"method": "r²SCAN+rVV10", "program": "dft", "energy_above_hull_meV_per_atom": 1, "magnetic_order": "none"}, "notes_on_the_results": {"notes": ["By Löwdin's projections, Cl's p orbital along the axis of Vzz holds 1.81 electrons, and the two across it 1.81 each on average. These counts move charge from anions to cations, so they compare only between sites with like neighbours, and to about 0.03 electron. In our tests an imbalance of under 0.2 electron followed the gradient poorly."]}, "run_times": {"this_property": ["r²SCAN+rVV10 single point with electric field gradients (8 atoms, 300 k-points): 19 s on 4 vCPUs (Intel Xeon).", "r²SCAN+rVV10 single point (8 atoms, 300 k-points): 15 s on 4 vCPUs (Intel Xeon).", "Together these used 2.3 vCPU-minutes."]}}